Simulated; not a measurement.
{"formula": "YCoCuSi2", "space_group": "I-4m2", "property": "Bader charges", "method": {"name": "r²SCAN, with Bader's analysis of the density", "program": "our DFT code", "known_error": "In our tests on over 100 crystals, our DFT code's and VASP's mean charges of an element differed by 0.01 e in the median, and by about 0.3 e at most, in perchlorates, where our DFT code's match a calculation with all the electrons."}, "notes": ["A Bader charge is not an oxidation state: in a salt it's usually smaller, and in an alloy it also counts how the atoms share the space.", "Our own script averages the atoms' charges, and gives any maximum of the density on a bond between two like atoms of a non-metal or metalloid to those atoms.", "Electrons between the atoms, as in an electride, count as an atom's unless the density has a maximum there.", "The remaining notes are on the crystal's structure and ground state.", "r²SCAN puts the magnetic metals Cr, Fe and Co too low in energy beside many of their compounds, so one that has been made can seem unstable, most of all where that element is among its competing phases.", "r²SCAN can give a metal moments that are too large, or that the real one lacks, and can choose the wrong order."], "values": {"mean_charges_e": {"Y": 1.7, "Co": -0.36, "Cu": -0.4, "Si": -0.47}, "mean_basin_volumes_Å3": {"Y": 14.5, "Co": 14.1, "Cu": 13.8, "Si": 16.9}}, "structure": {"cell": {"a": 3.926, "c": 9.879}, "sites": [["Y", "2a", 0, 0, 0], ["Co", "2c", 0, 0.5, 0.25], ["Cu", "2d", 0, 0.5, 0.75], ["Si", "4e", 0, 0, 0.3787]], "relaxed_in": "r²SCAN", "starting_structure": "a calculated one from the Alexandria database"}, "ground_state": {"method": "r²SCAN", "program": "our DFT code", "energy_above_hull_meV_per_atom": 44, "magnetic_order": "ferromagnetic"}, "run_times": {"this_property": ["Our DFT code, r²SCAN single point with Bader charges (5 atoms, 2,304 k-points, spin-polarised): 3.0 min on 4 vCPUs (Intel Xeon)."]}}